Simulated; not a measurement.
{"film": "CoSi", "face": "CoSi(100)", "precursor": "Co(acac)3", "co_reactants": ["SiH3Cl"], "abbreviations": {"Hacac": "acetylacetone (enol), C5H8O2", "acac": "acetylacetonate, C5H7O2"}, "about": "A calculated cycle of thermal atomic layer deposition (ALD), in growth on one face of the film itself, so it says nothing of nucleation on another material. Its values are calculated, and use a measurement only where they say so. The precursor and the process may never have been tried, and volatility wasn't calculated. * marks an adsorbed species, (g) a gas and (s) a solid. Formulas show which atoms are joined, and no multiple bonds.", "caveat": "In rev-vdW-DF2's tests of this slab with Cl, CO and an adatom, a finer k-mesh than the energies' moved an energy of adsorption by up to 0.008 eV (0.5%), a wider cell (where the site was the same) by 0.005 eV (0.3%), and more held layers by 0.01 eV (0.7%), where the percentages are of those energies' mean size. The clean slab has no moment in rev-vdW-DF2, but r²SCAN+rVV10 has a magnetic state that is 20 meV an atom lower, which isn't used.", "series": ["Thermal ALD on CoSi(100) with SiH3Cl, in which the metal's precursor changes", "Thermal ALD on CoSi(100) from Co(acac)3, in which the co-reactant changes", "Thermal ALD from Co(acac)3 and SiH3Cl, in which the film or its face changes"], "conditions": "Co(acac)3 at 10 Pa for 2 s, then SiH3Cl at 100 Pa for 10 s, each followed by 5 s in vacuum.", "method": {"slab": "The slab was cut from the crystal at rev-vdW-DF2's lattice (a = 4.419 Å), and is 7.5 Å thick, with its lowest 50% of atoms held and Co and Si outermost. In rev-vdW-DF2 it had the lowest surface energy, by only 1 to 3%, of 29 endings of 6 low-index faces that aren't polar, each in its smallest cell, at chemical potentials midway between those of the film's equilibria with its two neighbouring solids.", "dft": "Plane-wave PAW DFT in our DFT code. Each adsorbed fragment and each step was calculated alone on a slab about 11 to 14 Å wide. Learned potentials proposed poses and paths, and rev-vdW-DF2 gave the structures and the adsorbates' harmonic vibrations. r²SCAN+rVV10, optB88-vdW and RPBE are single points on those. optB88-vdW is close kin to rev-vdW-DF2, so their agreement shows little. RPBE has no dispersion, and can leave a molecule unbound on those structures, which acts as a false barrier to its landing, so its kinetics means little for bulky precursors. r²SCAN+rVV10 would make this slab a magnet, so for states with a moment it ran without spin, and rev-vdW-DF2's change with spin was added. ", "network": "The steps were listed by rule: the loss of each ligand, the scissions of small fragments, chosen transfers of H and of ligands, and the ways to volatile products. A step outside that list may be faster. A metal complex or silane that any of our cycles doses is taken only in the pose in which it lands, even where a step makes it on the face. Some have a form that is lower by 0.2 to about 2 eV, so such a step can be far too slow. A larger ligand breaks down only by the one or two routes that a rough search with the learned potential PET-MAD found easiest, and takes H in one order. That choice matters: for one Ru precursor, adding other cycles' carbon fragments cut the growth 7 to 600 times, and the precursor's own deposition thousands of times.", "rates": "Harmonic transition-state theory, on the adsorbates' own modes less a saddle's lowest, with those under 50 cm⁻¹ raised to that, and ideal gases with their full entropy. There's no tunnelling, and equivalent paths count once. Diffusion and a molecule's landing in its adsorbed state are assumed to have no barrier. An atom joins or leaves a solid, with no barrier, as a bare adatom. On a flat face a lone one usually lies well above the solid, so the last ligand may leave more easily at a real step or island. A metal atom can also do so with one of the face's O, as at a kink, and in a further run with one halogen. Either can give etching, which may or may not be real. Where DFT's layers of a compound film's own elements, or of Al or Zn, gather into islands, atoms also pass straight between those and the solids, which can speed etching as well as growth, though a step's values are a lone adatom's. Other atoms first have to leave theirs.", "simulation": "Our own mean-field rate equations, with 15 sites a nm² and nothing fitted to measurements, ran from the clean face for up to 100 cycles. Residues can go on building up for thousands, so even a growth that isn't marked as still changing may later fall, or stop. By-products never return, one with a metal, Si or B but no C or H leaves no faster than its vapour pressure in that functional allows (where it isn't also a reactant, and the calculated solids and 100 Pa of O2 can make it up; RPBE's is often many powers of ten above the others', and can give false etching), and the face keeps its structure. In a cycle, residues stay on top and block the face, and a solid that their chemical potentials favour is only noted. The precursor was also run by itself, on the steps that all its cycles on this face share, and once more with its metal's carbides, nitrides, oxides and phosphides free to grow and one atomic layer of the film within reach. Any carbon of its own can also become graphite, with no barrier, in a third such run, and in no other. In those three its own O, and its N except on a nitride, are crowded as its other fragments are. No other solid has a surface of its own, so the model can miss the growth of an oxide that ends a real window. The cycles ended sooner only where they repeated exactly, or were very slow to integrate. Any others are marked as still changing if their deposit varied by over 5% plus 0.005 atoms a nm² in the last 30, unless they swing. A swing's mean can depend on the time steps. The metal and each calculated compound of the film's two elements can grow, with no barrier to nucleation or to mixing, though a bare metal atom reaches a compound only through its pure solid, and one atomic layer of the earlier film can react in each cycle, or in the whole of a reactant's run by itself. Many windows rest on that depth. Si or B that nothing takes up stays adsorbed, so its dose limits itself by assumption. Bare foreign adatoms that are under 1e-20 a site name no solid, unless the face also holds islands of them, or bare carbon chains.", "crowding": "A fragment's binding weakens as in DFT's layers of it, or of one with the same two or more atoms other than H, and steeply beyond the densest, which a small cell can make too sharp for a large ligand. Any other, and NH3, is raised by the layer's spreading pressure times its van der Waals footprint, and if it's volatile by at most its binding. Any attraction in DFT's layers is left out, unless single atoms gather into islands. A gas with a calculated vapour pressure counts as volatile above 1e-4 Pa, a sharp switch that can itself start or stop the growth. Only this cycle's own layers lend their curves, so another cycle on this face may crowd the same fragment differently. A molecule that may lie on top of the layer takes almost no room, so one that evaporates slowly can pile up past a layer. A metal complex's saddle is raised as its reactants are, and any other by the mean of its two sides. There are no hydrogen bonds between unlike species, so NH3 and H2O are hindered too much. In 5678 of our rev-vdW-DF2 calculations of a fragment or a saddle in a layer of another, made after this rule was chosen, the mean rise was 0.52 eV, and 0.80 eV by this rule, whose mean error was 0.50 eV (77% of the rises' mean size). 40% of those layers were of O, CO, Cl or F, and 75% on pure metals. A full layer can jam, since a step's products need their whole size in it, which can give a false lack of growth. Growth can be very sensitive to those sizes: making one residue 7% smaller cut one cycle's a hundredfold, and giving fragments that differ only in H their own sizes, in place of one, moved some onsets by over 200 K, in several functionals alike. The model also assumes that H crowds only H, that bare metal atoms crowd only each other, that a co-reactant's own O, N, halogen, Si, B, Al or Zn species crowd only each other (but for O beside a halide or oxide precursor), and that all the rest crowd each other. In DFT's layers those groups do crowd each other. The assumption stands in for a real layer's defects and for reactions on top of it, so the groups' amounts can add up to more than a real face holds. One further run has a single group. Where a layer was calculated in two cells, and its lone fragment binds more strongly in the wider one than in the narrower, that gain is left out, as is any smaller repulsion."}, "checks_against_measurements": ["This model missed our pass mark against published processes (70% of each outcome right, and temperatures within 50 K, better than guessing their median and 75% in order). So did an earlier version, whose cases guided its changes. It ran at its own doses, on flat faces, and is fitted to no case, but wasn't built blind to any. Growth counted, self-limited or not, at any temperature that the paper tried, unless one foreign solid stayed favoured. The figures are rev-vdW-DF2's. Its new cases are too few for a pass. Of 6 processes that grew the metal, it grew it in 3, but all of those are just old cases with one more dose. In 6 that grew an oxide or a nitride, it grew no metal, but nothing else either. For 7 precursors, its temperatures of decomposition were a mean 219 K from the published ones (42% of the absolute temperature; +162 K with its sign), or 120 K (23%; +40 K) if their carbon can become graphite, against 85 K for guessing their median. Many of the published ones are only upper bounds, and one is disputed. On the old cases, which are no test of the changes, it grew the metal in 19 of the 24 that did (RPBE in 4, and rev-vdW-DF2 in 2 if every adsorbate crowds every other), and wrongly in 3 of the 11 that didn't. It was off by 78 K (16%; +58 K) in 18 lowest reported temperatures of growth, against 47 K for guessing, and by 267 K (50%; +255 K) in 8 of decomposition, or 126 K (24%; +37 K) with graphite, against 86 K. Temperatures outside 50 to 650 °C count as those ends, and without graphite 9 of the 15 precursors didn't decompose below 650 °C. Most of the processes that grew the metal burn the ligands of Ru, Rh or Ir, and none confirms the model's growth from a chloride, or of a silicide or an aluminide.", "Against the tabulated enthalpies of 26 whole reactions of 12 precursors (halides, carbonyls and RuO₄), for each molecule of precursor, the mean absolute error was 1.57 eV (47% of the mean size) in rev-vdW-DF2, 1.59 (47%) in r²SCAN+rVV10, 1.94 (57%) in optB88-vdW and 1.76 (52%) in RPBE. Every one was too far uphill in every method, so the methods' spread doesn't show this error. VASP repeated three of them in all but RPBE, and was a further 0.05 to 0.36 eV uphill (2% to 13% of the error). In rev-vdW-DF2, 93 differences between them of over 0.3 eV (5.1 on average) were 15% off, and 95% had the right sign. So rev-vdW-DF2 missed our pass mark (0.5 eV and 15%). For 3 that burn two precursors' ligands, the mean absolute error was 5.53 eV (8.9% of the mean size) in rev-vdW-DF2, 4.46 (7.1%) in r²SCAN+rVV10, 5.67 (9.1%) in optB88-vdW and 4.88 (7.8%) in RPBE. So rev-vdW-DF2 missed our pass mark (the same).", "Against 15 barriers of small molecules on Ru, Rh, Ir and NiAl, derived from measurements (three are those of functionals that match molecular beams, one of them RPBE), the mean absolute error was 0.41 eV (46% of the mean size) in rev-vdW-DF2, 0.50 (55%) in r²SCAN+rVV10, 0.35 (39%) in optB88-vdW and 0.16 (18%) in RPBE. On average rev-vdW-DF2 put the 7 from the gas 0.56 eV (77%) too low, the 5 splittings on the surface 0.29 eV (31%) too low and the 3 recombinations 0.28 eV (22%) too high. In rev-vdW-DF2, 29 differences between them of over 0.2 eV (0.87 on average) were 58% off, and 86% had the right sign. So rev-vdW-DF2 missed our pass mark (0.2 eV and 25%, with differences under 50% off and 85% right in sign). RPBE met it. Trends between faces are barely tested. No measured case had a halogen, a precursor or a large ligand, or was on Mo or a silicide.", "Against 9 binding energies of H, O and small molecules on Ru, Rh and Ir, derived from measurements, the mean absolute error was 0.33 eV (29% of the mean size) in rev-vdW-DF2, 0.49 (43%) in r²SCAN+rVV10, 0.33 (29%) in optB88-vdW and 0.29 (25%) in RPBE. In rev-vdW-DF2, all of them were too strong. RPBE's error is mostly that of NH₃ and two alkanes, which it binds too weakly or not at all. In rev-vdW-DF2, 7 differences between them of over 0.2 eV (0.61 on average) were 25% off, and 100% had the right sign. So rev-vdW-DF2 missed our pass mark (0.2 eV and 25%, with differences under 50% off and 85% right in sign). Trends between faces are barely tested. No measured case had a halogen, a precursor or a large ligand, or was on Mo or a compound."], "this_network": {"fragments": 85, "steps": {"with a saddle": 121, "with no saddle on their lowest proposed path": 2, "with an estimated top": 2, "dropped, since a fragment of theirs falls apart by itself": 1}, "layers": 17}, "how_steps_are_given": "Each functional's list is the reaction energy and the barrier (electronic, in eV), and log10 of the rate constant per second at 200, 300 and 400 °C. All are for the bare face, and count from reactants that lie apart, so crowding changes them. A rate is the constant times each reactant's coverage, and a landing's is for one site at its dose's pressure. The bonds and the prefactor are rev-vdW-DF2's, and the prefactor goes with the electronic barrier at 300 °C. The lists of fastest steps rank only scissions, chosen transfers and desorption, and not additions or most other reverse steps, which may be faster.", "cycle": {"simulation": "rev-vdW-DF2's at 400 °C", "outcome": "no growth of CoSi, with solid SiC favoured", "route": "A closed route for one unit of film, which doesn't run at any useful rate. It's pieced together from the commonest steps in any of that simulation's cycles, with a preference for taking up a co-reactant and for ordinary by-products.", "net": {"reaction": "Co(acac)3(g) + 3/2 SiH3Cl(g) → CoSi(s) + 21/8 CH3CHCHC(CH3)O(g) + 1/2 SiHCl3(g) + 3/2 CO2(g) + 3/8 CO(g) + 2 H2(g)", "electronic energy, and free energy at 200, 300 and 400 °C with each gas at 1 bar, in eV": {"rev-vdW-DF2": [0.75, -2.91, -3.61, -4.31], "r²SCAN+rVV10": [1.63, -2.03, -2.73, -3.42], "optB88-vdW": [1.19, -2.47, -3.16, -3.86], "RPBE": [-0.6, -4.26, -4.95, -5.65]}, "agreement": "The functionals agree on the sign at 300 °C, where they differ by up to 2.22 eV, or 61% of its mean size.", "by_other_methods": {"about": "Enthalpy at 298 K, partly from measurement. The gases and the solid's free atoms are in each method, in Gaussians, with rev-vdW-DF2's vibrations. The atoms condense by their elements' measured enthalpies of sublimation (CRC Handbook, 2000), and a compound forms from its elements in rev-vdW-DF2. It has no spin–orbit coupling, whose lowering of a heavy atom would put deposition further downhill. No rate or simulation uses it. Against the tabulated enthalpies of 12 reductions of gaseous halides and oxides by H₂, the mean absolute error was 0.46 eV (20% of the mean size) in ωB97M-V, 0.55 (23%) in ωB97M(2) and 0.35 (15%) in CCSD(T). So ωB97M-V missed our pass mark (0.5 eV and 15%). On the 26 reactions by which the slabs' methods were checked, the mean absolute error was 0.72 eV (21% of the mean size) in ωB97M-V, 0.85 (25%) in ωB97M(2) and 0.32 (9.4%) in CCSD(T). On the 3 that burn ligands, the mean absolute error was 1.68 eV (2.7% of the mean size) in ωB97M-V, 1.68 (2.7%) in ωB97M(2) and 0.32 (2.1%) in CCSD(T) (on the 1 that gave a value). No scored case had Rh or Ir. The double hybrid ωB97M(2) can break down on Ni and Co complexes: it gives 4.0 eV for Ni(CO)4 → Ni + 4 CO, over twice CCSD(T)'s 1.9. No scored case had Co.", "enthalpy_at_25_°C_eV": {"ωB97M-V": -0.15, "ωB97M(2)": 0.63}}}, "doses": [{"dose": "Co(acac)3", "sum": "Co(acac)3(g) + Si* → CoSi(s) + 21/8 CH3CHCHC(CH3)O(g) + 3/2 CO2(g) + 3/8 CO(g)", "steps": [{"step": "Co(acac)3(g) → Co(acac)3*", "rev-vdW-DF2": [-2.16, 0.0, 3.6, 3.6, 3.6], "r²SCAN+rVV10": [-2.54, 0.0, 3.6, 3.6, 3.6], "optB88-vdW": [-2.31, 0.0, 3.6, 3.6, 3.6], "RPBE": [0.79, 0.79, -13.1, -11.6, -10.5]}, {"step": "Co(acac)3* → Co(acac)2* + acac*", "note": "Its lowest proposed path only rose, with no saddle, so the barrier is a lower bound for that path.", "rev-vdW-DF2": [-1.73, 0.87, 4.6, 6.2, 7.3], "r²SCAN+rVV10": [-1.53, 1.0, 3.2, 4.8], "optB88-vdW": [-1.61, 0.84, 5.0, 6.5, 7.6], "RPBE": [-1.17, 0.48, 8.8, 9.6, 10.3], "log10_prefactor": 13.9}, {"step": "Co(acac)2* → Co(acac)* + acac*", "note": "Its top is the highest of several saddles.", "rev-vdW-DF2": [-0.65, 6.2, 7.6, 8.6], "r²SCAN+rVV10": [-0.54, 4.1, 5.8, 7.1], "optB88-vdW": [-0.44, 0.79, 6.0, 7.4, 8.4], "RPBE": [-0.45, 0.57, 8.4, 9.4, 10.1], "bonds_at_the_saddle": "Co–O 1.94 Å", "log10_prefactor": 14.4}, {"step": "Co(acac)* → Co(CH3C(O)CHC(CH2)O)* + H*", "rev-vdW-DF2": [0.19, 0.84, 4.6, 6.0, 7.0], "r²SCAN+rVV10": [0.05, 5.4, 6.7, 7.5], "optB88-vdW": [0.21, 0.94, 3.5, 5.1, 6.2], "RPBE": [0.17, 0.91, 3.9, 5.4, 6.5], "bonds_at_the_saddle": "C–H 1.56 Å", "log10_prefactor": 13.4}, {"step": "Co(CH3C(O)CHC(CH2)O)* → Co* + CH3C(O)CHC(CH2)O*", "note": "Its top is the highest of several saddles.", "rev-vdW-DF2": [0.41, 1.26, 0.2, 2.5, 4.1], "r²SCAN+rVV10": [0.66, -1.8, 0.9, 2.8], "optB88-vdW": [0.38, 1.21, 0.7, 2.9, 4.5], "RPBE": [0.42, 1.16, 3.4, 4.9], "bonds_at_the_saddle": "Co–O 2.04 Å", "log10_prefactor": 13.6}, {"step": "acac* → CH3C(O)CHC(CH2)O* + H*", "times": "2", "rev-vdW-DF2": [0.12, 0.68, 6.4, 7.5, 8.3], "r²SCAN+rVV10": [0.13, 0.69, 6.2, 7.4, 8.2], "optB88-vdW": [0.09, 0.71, 6.0, 7.2, 8.0], "RPBE": [0.13, 0.69, 6.3, 7.4, 8.2], "bonds_at_the_saddle": "C–H 1.59 Å", "log10_prefactor": 13.5}, {"step": "CH3C(O)CHC(CH2)O* → CH3CCHC(CH2)O* + O*", "times": "3", "rev-vdW-DF2": [0.04, 1.34, -0.7, 1.7, 3.4], "r²SCAN+rVV10": [0.09, 1.43, -1.6, 0.9, 2.7], "optB88-vdW": [0.05, 1.38, -1.1, 1.3, 3.1], "RPBE": [0.27, 1.45, -1.9, 0.7, 2.5], "bonds_at_the_saddle": "C–O 1.98 Å", "log10_prefactor": 13.5}, {"step": "CH3CCHC(CH2)O* → CH3CCHCCH2* + O*", "times": "3/8", "rev-vdW-DF2": [-0.41, 0.87, 3.6, 5.2, 6.3], "r²SCAN+rVV10": [-0.64, 0.83, 4.1, 5.6, 6.6], "optB88-vdW": [-0.36, 0.91, 3.2, 4.9, 6.0], "RPBE": [-0.29, 1.15, 0.6, 2.7, 4.2], "bonds_at_the_saddle": "C–O 1.98 Å", "log10_prefactor": 12.9}, {"step": "CH3CCHCCH2* → CH3CCHCCH* + H*", "times": "3/8", "rev-vdW-DF2": [-0.08, 0.29, 10.8, 11.2, 11.5], "r²SCAN+rVV10": [-0.09, 0.31, 10.7, 11.1, 11.4], "optB88-vdW": [-0.06, 0.34, 10.4, 10.9, 11.2], "RPBE": [-0.07, 0.31, 10.7, 11.1, 11.4], "bonds_at_the_saddle": "C–H 1.61 Å", "log10_prefactor": 13.8}, {"step": "CH3CCHCCH* → CH2CCHCCH* + H*", "times": "3/8", "rev-vdW-DF2": [0.55, 0.9, 4.4, 5.9, 6.9], "r²SCAN+rVV10": [0.58, 0.93, 4.1, 5.6, 6.7], "optB88-vdW": [0.54, 0.93, 4.1, 5.7, 6.8], "RPBE": [0.65, 1.03, 3.1, 4.8, 6.0], "bonds_at_the_saddle": "C–H 1.84 Å", "log10_prefactor": 13.8}, {"step": "CH2CCHCCH* → CH2CCHC* + CH*", "times": "3/8", "rev-vdW-DF2": [0.71, 1.63, -3.7, -0.7, 1.4], "r²SCAN+rVV10": [0.66, 1.76, -5.0, -1.9, 0.4], "optB88-vdW": [0.7, 1.63, -3.7, -0.7, 1.4], "RPBE": [0.8, 1.75, -5.0, -1.8, 0.4], "bonds_at_the_saddle": "C–C 2.13 Å", "log10_prefactor": 13.6}, {"step": "CH2CCHC* → CH2CCC* + H*", "times": "3/8", "rev-vdW-DF2": [0.64, 1.16, 2.1, 4.0, 5.4], "r²SCAN+rVV10": [0.57, 1.14, 2.4, 4.3, 5.6], "optB88-vdW": [0.7, 1.24, 1.3, 3.4, 4.9], "RPBE": [0.78, 1.36, 0.0, 2.3, 4.0], "bonds_at_the_saddle": "C–H 1.81 Å", "log10_prefactor": 14.3}, {"step": "CH2CCC* → CH2C* + C2*", "times": "3/8", "rev-vdW-DF2": [0.65, 1.21, 0.8, 3.0, 4.5], "r²SCAN+rVV10": [0.55, 1.18, 1.1, 3.2, 4.7], "optB88-vdW": [0.63, 1.23, 0.6, 2.8, 4.4], "RPBE": [0.63, 1.29, 0.0, 2.3, 3.9], "bonds_at_the_saddle": "C–C 2.05 Å", "log10_prefactor": 13.6}, {"step": "CH2C* → CHC* + H*", "times": "3/8", "rev-vdW-DF2": [0.65, 0.84, 5.5, 6.8, 7.7], "r²SCAN+rVV10": [0.64, 0.85, 5.3, 6.6, 7.6], "optB88-vdW": [0.62, 0.92, 4.5, 6.0, 7.1], "RPBE": [0.52, 1.0, 3.7, 5.4, 6.5], "bonds_at_the_saddle": "C–H 1.78 Å", "log10_prefactor": 14.1}, {"step": "CHC* → C2* + H*", "times": "3/8", "rev-vdW-DF2": [0.45, 0.83, 5.3, 6.6, 7.5], "r²SCAN+rVV10": [0.34, 0.72, 6.4, 7.6, 8.4], "optB88-vdW": [0.58, 1.0, 3.5, 5.1, 6.3], "RPBE": [0.64, 1.08, 2.6, 4.4, 5.7], "bonds_at_the_saddle": "C–H 1.66 Å", "log10_prefactor": 13.9}, {"step": "C2* → 2 C*", "times": "3/4", "rev-vdW-DF2": [1.18, 2.15, -9.6, -5.6, -2.9], "r²SCAN+rVV10": [1.43, 2.37, -11.9, -7.6, -4.5], "optB88-vdW": [1.04, 2.1, -9.0, -5.2, -2.5], "RPBE": [1.65, 2.48, -13.2, -8.6, -5.4], "bonds_at_the_saddle": "C–C 2.12 Å", "log10_prefactor": 13.3}, {"step": "CH* + O* → HCO*", "times": "3/8", "rev-vdW-DF2": [0.41, 1.23, 0.2, 2.5, 4.1], "r²SCAN+rVV10": [0.56, 1.32, -0.8, 1.6, 3.3], "optB88-vdW": [1.32, -0.8, 1.6, 3.3], "RPBE": [0.11, 1.05, 2.1, 4.0, 5.4], "bonds_at_the_saddle": "C–O 1.89 Å", "log10_prefactor": 13.3}, {"step": "HCO* → CO* + H*", "times": "3/8", "rev-vdW-DF2": [-0.78, 0.49, 8.7, 9.6, 10.2], "r²SCAN+rVV10": [-0.82, 0.61, 7.5, 8.6, 9.4], "optB88-vdW": [9.0, 9.8, 10.4], "RPBE": [-0.9, 0.36, 10.1, 10.7, 11.2], "bonds_at_the_saddle": "C–H 1.13 Å", "log10_prefactor": 13.9}, {"step": "CH3CCHC(CH2)O* + H* → CH3CCHC(CH3)O*", "times": "21/8", "rev-vdW-DF2": [-0.21, 0.32, 9.6, 10.2, 10.7], "r²SCAN+rVV10": [-0.33, 0.25, 10.4, 10.9, 11.2], "optB88-vdW": [-0.17, 0.43, 8.5, 9.3, 9.9], "RPBE": [-0.14, 8.2, 9.1, 9.7], "bonds_at_the_saddle": "C–H 1.58 Å", "log10_prefactor": 13.1}, {"step": "CH3CCHC(CH3)O* + H* → CH3CHCHC(CH3)O*", "times": "21/8", "rev-vdW-DF2": [-0.57, 0.43, 9.4, 10.3, 11.0], "r²SCAN+rVV10": [0.49, 8.8, 9.8, 10.5], "optB88-vdW": [-0.68, 0.32, 10.5, 11.2, 11.8], "RPBE": [-0.85, 0.0, 13.0, 13.1, 13.1], "bonds_at_the_saddle": "C–H 1.66 Å", "log10_prefactor": 14.1}, {"step": "CH3CHCHC(CH3)O* → CH3CHCHC(CH3)O(g)", "times": "21/8", "rev-vdW-DF2": [2.2, 2.2, -3.7, 0.3, 3.1], "r²SCAN+rVV10": [2.44, 2.44, -6.3, -1.9], "optB88-vdW": [2.19, 2.19, -3.6, 0.4, 3.1], "RPBE": [0.68, 0.68, 12.5, 13.1, 13.1], "log10_prefactor": 19.6}, {"step": "C* + O* → CO*", "times": "3/2", "rev-vdW-DF2": [-1.45, 1.29, -0.3, 2.1, 3.7], "r²SCAN+rVV10": [-1.52, 1.33, -0.7, 1.8, 3.5], "optB88-vdW": [-1.36, 1.43, -1.8, 0.9, 2.7], "RPBE": [-2.04, 0.99, 2.9, 4.7, 6.0], "bonds_at_the_saddle": "C–O 1.86 Å", "log10_prefactor": 13.4}, {"step": "CO* + O* → CO2*", "times": "3/2", "rev-vdW-DF2": [1.19, 1.52, -3.0, -0.2, 1.8], "r²SCAN+rVV10": [1.27, 1.61, -4.0, -1.0, 1.1], "optB88-vdW": [1.26, 1.53, -3.2, -0.3, 1.7], "RPBE": [1.09, 1.42, -1.9, 0.7, 2.5], "bonds_at_the_saddle": "O–C 1.83 Å", "log10_prefactor": 13.2}, {"step": "CO2* → CO2(g)", "times": "3/2", "rev-vdW-DF2": [0.58, 0.58, 10.1, 11.1, 11.8], "r²SCAN+rVV10": [0.7, 0.7, 8.7, 10.0, 10.8], "optB88-vdW": [0.6, 0.6, 9.8, 10.9, 11.6], "RPBE": [-0.02, 0.0, 13.0, 13.1, 13.1], "log10_prefactor": 16.1}, {"step": "CO* → CO(g)", "times": "3/8", "rev-vdW-DF2": [2.08, 2.08, -5.6, -1.9, 0.6], "r²SCAN+rVV10": [2.26, 2.26, -7.5, -3.5, -0.7], "optB88-vdW": [2.04, 2.04, -5.2, -1.6, 0.9], "RPBE": [1.72, 1.72, -1.7, 1.3, 3.4], "log10_prefactor": 16.4}, {"step": "Co* → Co(s)", "note": "r²SCAN+rVV10's energy is left out, since the adatom's borrowed change with spin wouldn't cancel against the solid's own. That functional's simulation still uses it.", "reaction_energy_eV": {"rev-vdW-DF2": -1.12, "optB88-vdW": -1.08, "RPBE": -0.96}}, {"step": "Co(s) + Si* → CoSi(s)", "reaction_energy_eV": {"rev-vdW-DF2": -1.09, "r²SCAN+rVV10": -0.94, "optB88-vdW": -1.0, "RPBE": -1.05}}]}, {"dose": "SiH3Cl", "sum": "3/2 SiH3Cl(g) → 1/2 SiHCl3(g) + 2 H2(g) + Si*", "steps": [{"step": "SiH3Cl(g) → SiH3Cl*", "times": "3/2", "rev-vdW-DF2": [-1.57, 0.0, 5.0, 5.0, 4.9], "r²SCAN+rVV10": [-1.78, 0.0, 5.0, 5.0, 4.9], "optB88-vdW": [-1.49, 0.0, 5.0, 5.0, 4.9], "RPBE": [-0.74, 0.0, 5.0, 5.0, 4.9]}, {"step": "SiH3Cl* → SiH2Cl* + H*, with no saddle by assumption", "times": "3/2", "note": "Many starts of SiH3Cl* fell apart as they relaxed on the learned potential PET-MAD, so the simulation lets it split and rejoin with no saddle, beside any path that has one. DFT didn't test that.", "reaction_energy_eV": {"rev-vdW-DF2": -0.18, "r²SCAN+rVV10": -0.25, "optB88-vdW": -0.03, "RPBE": -0.08}}, {"step": "SiH2Cl* → SiHCl* + H*", "times": "3/2", "rev-vdW-DF2": [0.26, 0.26, 10.8, 11.3, 11.7], "r²SCAN+rVV10": [0.28, 0.28, 10.5, 11.1, 11.5], "optB88-vdW": [0.25, 0.25, 10.8, 11.4, 11.7], "RPBE": [0.22, 0.22, 11.2, 11.6, 12.0], "bonds_at_the_saddle": "Si–H 2.37 Å", "log10_prefactor": 13.6}, {"step": "SiHCl* → SiCl* + H*", "times": "3/2", "rev-vdW-DF2": [0.07, 0.26, 10.9, 11.3, 11.6], "r²SCAN+rVV10": [0.17, 0.22, 11.2, 11.6, 11.9], "optB88-vdW": [0.08, 0.28, 10.7, 11.2, 11.5], "RPBE": [0.1, 0.15, 12.0, 12.3, 12.5], "bonds_at_the_saddle": "Si–H 2.40 Å", "log10_prefactor": 13.6}, {"step": "SiCl* → Cl* + Si*", "rev-vdW-DF2": [0.03, 0.09, 11.6, 11.8, 11.9], "r²SCAN+rVV10": [-0.03, 0.1, 11.5, 11.7, 11.8], "optB88-vdW": [0.04, 0.09, 11.7, 11.8, 11.9], "RPBE": [-0.03, 0.09, 11.7, 11.8, 11.9], "bonds_at_the_saddle": "Si–Cl 3.07 Å", "log10_prefactor": 12.6}, {"step": "SiCl* + Cl* → SiCl2*", "times": "1/2", "rev-vdW-DF2": [0.06, 0.29, 9.2, 9.8, 10.2], "r²SCAN+rVV10": [-0.01, 0.22, 10.1, 10.5, 10.8], "optB88-vdW": [0.06, 0.28, 9.3, 9.9, 10.2], "RPBE": [0.01, 0.2, 10.2, 10.6, 10.9], "bonds_at_the_saddle": "Cl–Si 3.58 Å", "log10_prefactor": 12.4}, {"step": "SiCl2* + Cl* → SiCl3*", "times": "1/2", "rev-vdW-DF2": [-0.05, 0.07, 12.1, 12.2, 12.3], "r²SCAN+rVV10": [0.08, 0.17, 11.0, 11.3, 11.5], "optB88-vdW": [-0.19, 0.0, 13.0, 13.1, 13.1], "RPBE": [-0.22, 0.0, 13.0, 13.1, 13.1], "bonds_at_the_saddle": "Cl–Si 2.69 Å", "log10_prefactor": 12.8}, {"step": "SiCl3* + H* → SiHCl3*", "times": "1/2", "note": "In DFT further bonds parted beyond its top.", "rev-vdW-DF2": [7.7, 8.7, 9.3], "r²SCAN+rVV10": [0.49, 0.49, 7.4, 8.4, 9.2], "optB88-vdW": [0.45, 0.6, 6.5, 7.6, 8.4], "RPBE": [0.65, 0.68, 5.5, 6.8, 7.7], "bonds_at_the_saddle": "Si–H 2.49 Å", "log10_prefactor": 12.8}, {"step": "SiHCl3* → SiHCl3(g)", "times": "1/2", "rev-vdW-DF2": [4.6, 6.6, 8.0], "r²SCAN+rVV10": [1.27, 1.27, 3.8, 6.0, 7.5], "optB88-vdW": [1.19, 1.19, 4.6, 6.6, 8.0], "RPBE": [-0.01, 0.0, 13.0, 13.1, 13.1], "log10_prefactor": 17.1}, {"step": "2 H* → H2*", "times": "2", "rev-vdW-DF2": [-0.21, 0.22, 11.6, 12.0, 12.3], "r²SCAN+rVV10": [-0.26, 0.16, 12.2, 12.5, 12.7], "optB88-vdW": [-0.2, 0.26, 11.1, 11.6, 11.9], "RPBE": [-0.21, 0.26, 11.1, 11.6, 11.9], "bonds_at_the_saddle": "H–H 1.97 Å", "log10_prefactor": 13.9}, {"step": "H2* → H2(g)", "times": "2", "rev-vdW-DF2": [0.66, 0.66, 8.5, 9.6, 10.3], "r²SCAN+rVV10": [0.83, 0.83, 6.6, 8.0, 9.0], "optB88-vdW": [0.59, 0.59, 9.2, 10.2, 10.8], "RPBE": [0.44, 0.44, 10.8, 11.5, 11.9], "log10_prefactor": 15.3}]}]}, "competing_reactions": {"fastest_steps_of_each_reactant_and_ligand": {"Co(acac)3*": [{"step": "Co(acac)3* → Co(CH3C(O)CHC(CH2)O)(acac)2* + H*", "rev-vdW-DF2": [0.73, 5.4, 6.5, 7.3], "r²SCAN+rVV10": [-1.03, 0.72, 5.5, 6.6, 7.4], "optB88-vdW": [-1.14, 0.82, 4.4, 5.7, 6.6], "RPBE": [-0.15, 1.01, 2.4, 4.1, 5.2], "bonds_at_the_saddle": "C–H 1.65 Å", "log10_prefactor": 12.9}, {"step": "Co(acac)3* → Co(acac)2* + acac*", "values": "as above"}, {"step": "Co(acac)3* + H* → Co(acac)2* + Hacac*", "note": "Its top is the highest of several saddles.", "rev-vdW-DF2": [0.96, 3.6, 5.3, 6.5], "r²SCAN+rVV10": [-1.13, 1.09, 2.2, 4.1, 5.5], "optB88-vdW": [-1.31, 1.02, 2.9, 4.8, 6.0], "RPBE": [-0.98, 1.01, 3.0, 4.8, 6.1], "bonds_at_the_saddle": "Co–O 1.96 Å, O–H 1.29 Å", "log10_prefactor": 13.7}, {"step": "Co(acac)3* → Co(acac)3(g)", "rev-vdW-DF2": [2.16, 2.16, -1.8, 2.3, 5.1], "r²SCAN+rVV10": [2.54, 2.54, -5.9, -1.1, 2.2], "optB88-vdW": [2.31, 2.31, -3.4, 0.9, 3.9], "RPBE": [-0.79, 0.0, 13.0, 13.1, 13.1], "log10_prefactor": 21.3}], "SiH3Cl*": [{"step": "SiH3Cl* → SiH2Cl* + H*, with no saddle by assumption", "values": "as above"}, {"step": "SiH3Cl* → SiH2Cl* + H*", "rev-vdW-DF2": [-0.18, 0.35, 10.3, 10.8, 11.2], "r²SCAN+rVV10": [-0.25, 0.38, 9.9, 10.5, 11.0], "optB88-vdW": [-0.03, 0.37, 10.0, 10.6, 11.0], "RPBE": [-0.08, 0.35, 10.2, 10.8, 11.2], "bonds_at_the_saddle": "Si–H 2.68 Å", "log10_prefactor": 13.9}, {"step": "SiH3Cl* → SiH3* + Cl*", "rev-vdW-DF2": [-0.06, 0.4, 8.7, 9.4, 9.9], "r²SCAN+rVV10": [-0.15, 0.44, 8.2, 9.1, 9.6], "optB88-vdW": [0.04, 0.38, 8.8, 9.6, 10.0], "RPBE": [-0.04, 0.38, 8.8, 9.6, 10.1], "bonds_at_the_saddle": "Si–Cl 2.86 Å", "log10_prefactor": 12.9}, {"step": "SiH3Cl* → SiH3Cl(g)", "rev-vdW-DF2": [1.57, 1.57, 0.5, 3.3, 5.2], "r²SCAN+rVV10": [1.78, 1.78, -1.8, 1.4, 3.6], "optB88-vdW": [1.49, 1.49, 1.3, 3.9, 5.7], "RPBE": [0.74, 0.74, 9.3, 10.6, 11.4], "log10_prefactor": 17.0}], "acac*": [{"step": "acac* → CH3C(O)CHC(CH2)O* + H*", "values": "as above"}, {"step": "acac* → CH3CCHC(CH3)O* + O*", "rev-vdW-DF2": [-0.05, 0.83, 3.6, 5.1, 6.2], "r²SCAN+rVV10": [-0.11, 0.86, 3.3, 4.8, 5.9], "optB88-vdW": [-0.04, 0.85, 3.4, 4.9, 6.0], "RPBE": [0.26, 1.07, 1.1, 3.0, 4.4], "bonds_at_the_saddle": "C–O 2.10 Å", "log10_prefactor": 12.4}]}, "the_precursor_alone": {"about": "One dose and purge of the precursor on the clean face at 400 °C, in rev-vdW-DF2's simulation.", "gases_given_off_less_taken_up_per_nm2": {"H2(g)": 8.1, "CO(g)": 1.3, "CO2(g)": 1.1, "Co(acac)3(g)": -0.78, "H2O(g)": 0.068, "C2H2(g)": 0.0086}, "left_on_each_nm2": {"C2*": 4.6, "O*": 1.0}, "one_of_its_routes": "CoSi(s) + Co(acac)3(g) → Co2Si(s) + 3 CO2(g) + 21/2 H2(g) + 6 C2*", "steps": [{"step": "Co(acac)3(g) → Co(acac)3*", "values": "as above"}, {"step": "Co(acac)3* → Co(acac)2* + acac*", "values": "as above"}, {"step": "Co(acac)2* → Co(acac)* + acac*", "values": "as above"}, {"step": "Co(acac)* → Co(CH3C(O)CHC(CH2)O)* + H*", "values": "as above"}, {"step": "Co(CH3C(O)CHC(CH2)O)* → Co* + CH3C(O)CHC(CH2)O*", "values": "as above"}, {"step": "acac* → CH3C(O)CHC(CH2)O* + H*", "times": "2", "values": "as above"}, {"step": "CH3C(O)CHC(CH2)O* → CH3CCHC(CH2)O* + O*", "times": "3", "values": "as above"}, {"step": "CH3CCHC(CH2)O* → CH3CCHCCH2* + O*", "times": "3", "values": "as above"}, {"step": "CH3CCHCCH2* → CH3CCHCCH* + H*", "times": "3", "values": "as above"}, {"step": "CH3CCHCCH* → CH2CCHCCH* + H*", "times": "3", "values": "as above"}, {"step": "CH2CCHCCH* → CH2CCHC* + CH*", "times": "3", "values": "as above"}, {"step": "CH2CCHC* → CH2CCC* + H*", "times": "3", "values": "as above"}, {"step": "CH2CCC* → CH2C* + C2*", "times": "3", "values": "as above"}, {"step": "CH2C* → CHC* + H*", "times": "3", "values": "as above"}, {"step": "CHC* → C2* + H*", "times": "3", "values": "as above"}, {"step": "CH* + O* → HCO*", "times": "3", "values": "as above"}, {"step": "HCO* → CO* + H*", "times": "3", "values": "as above"}, {"step": "CO* + O* → CO2*", "times": "3", "values": "as above"}, {"step": "CO2* → CO2(g)", "times": "3", "values": "as above"}, {"step": "2 H* → H2*", "times": "21/2", "values": "as above"}, {"step": "H2* → H2(g)", "times": "21/2", "values": "as above"}, {"step": "Co* → Co(s)", "values": "as above"}, {"step": "2 CoSi(s) → Co2Si(s) + Si*", "reaction_energy_eV": {"rev-vdW-DF2": 0.94, "r²SCAN+rVV10": 0.9, "optB88-vdW": 0.84, "RPBE": 0.96}}, {"step": "Co(s) + Si* → CoSi(s)", "values": "as above"}]}, "by_thermodynamics": {"about": "Each reactant's most favourable overall reaction by itself or with the film, whatever its rate, among the calculated solids and this network's gases, by rev-vdW-DF2's free energy at 300 °C.", "Co(acac)3": {"reaction": "7 CoSi(s) + Co(acac)3(g) → 4 Co2Si(s) + 3 SiO2(s) + 39/4 C(s) + 21/4 CH4(g)", "electronic energy, and free energy at 200, 300 and 400 °C with each gas at 1 bar, in eV": {"rev-vdW-DF2": [-14.93, -17.24, -17.64, -18.03], "r²SCAN+rVV10": [-16.03, -18.34, -18.74, -19.12], "optB88-vdW": [-16.03, -18.34, -18.74, -19.13], "RPBE": [-13.02, -15.33, -15.73, -16.12]}, "agreement": "The functionals agree on the sign at 300 °C, where they differ by up to 3.01 eV, or 17% of its mean size."}, "SiH3Cl": {"reaction": "3/4 CoSi(s) + SiH3Cl(g) → 3/4 CoSi2(s) + 1/4 SiCl4(g) + 3/2 H2(g)", "electronic energy, and free energy at 200, 300 and 400 °C with each gas at 1 bar, in eV": {"rev-vdW-DF2": [-0.33, -0.67, -0.73, -0.79], "r²SCAN+rVV10": [-0.36, -0.69, -0.75, -0.82], "optB88-vdW": [-0.27, -0.6, -0.66, -0.72], "RPBE": [-0.12, -0.45, -0.51, -0.57]}, "agreement": "The functionals agree on the sign at 300 °C, where they differ by up to 0.24 eV, or 36% of its mean size."}}, "decomposition_in_the_gas": {"method": "Single points in Gaussian bases in our DFT code, on PBE0-D3(BJ) structures, for the single steps that a search with the learned potential OrbMol-v2 found likeliest. Saddles have transition-state theory's rates, and bonds that break without one a ceiling, from rejoining at every collision. The rates are for 10 Pa of the vapour in 100 Pa of N2, and are forward ones alone, so less is lost where the products rejoin. Surfaces, chains and routes of several steps aren't counted, and can be far faster. Against 5 measured rates of silanes' and aluminium alkyls' eliminations at high pressure, the rates were off by a mean factor of 18.1 in ωB97M-V, 19.8 in PBE0-D3(BJ) and 86.0 in r²SCAN-D4. As free-energy barriers, in ωB97M-V, 8 differences between them of over 0.2 eV (0.68 on average) were 29% off, and 100% had the right sign. So ωB97M-V missed our pass mark (tenfold, with differences under 50% off and 85% right in sign). No transition metal's rate was checked, nor the slowing at low pressure. These rates aren't in the simulation.", "Co(acac)3": {"fastest_at_400_°C": "Co(acac)3 → Co(acac)2 + acac", "doubts": ["Some of these results are doubtful; see the notes after them."], "log10 of a ceiling on the calculated channels' forward rate per second at 200, 300 and 400 °C": {"ωB97M-V": [3.7, 6.5, 6.8], "PBE0-D3(BJ)": [6.1, 6.8, 6.8], "r²SCAN-D4": [-4.1, 0.7, 4.1], "ωB97M(2)": [-4.9, 0.1, 3.5]}, "notes_on_the_results": {"doubts": ["The fastest channel, Co(acac)3 → Co(acac)2 + acac, needs a change of spin, so its real rate may be lower by many powers of ten."]}}, "SiH3Cl": {"fastest_at_400_°C": "SiH3Cl → SiHCl + H2", "log10 of the calculated channels' forward rate per second at 200, 300 and 400 °C": {"ωB97M-V": [-16.1, -11.2, -7.7], "PBE0-D3(BJ)": [-14.9, -10.2, -6.9], "r²SCAN-D4": [-14.4, -9.8, -6.6], "ωB97M(2)": [-17.2, -12.1, -8.5], "CCSD(T)": [-16.5, -11.5, -8.0]}}}}, "simulated_growth": {"about": "Simulated every 25 °C. Growth is the metal's atoms a nm² in the last cycle, and counts from 0.15. It's unlimited, as in chemical vapour deposition, if it's over 30 or if a dose of the precursor by itself still deposits over a quarter as much after 200 to 1,900 s of it, on the shared steps, which lack any traps or routes that this cycle's add. That deposit may then still be changing, by tenfold or more. What one reactant deposits otherwise is named at about that share, and etching is a net loss of the metal. Such rates assume an endless supply of gas. Self-limited growth needn't be saturated, since the cycle may clear the residues that stop a reactant by itself. A window is where growth is self-limited, the metal's share of the deposit is within 9 at.% of the film's, the precursor doesn't go on depositing with its residues, and no foreign solid is named. One is named only if it's favoured at the end of every dose (in unlimited growth, of the precursor's), among the elements and the incomplete set of compounds, nearly all binary, that were calculated. The face also has to hold over one atom a nm² of each of its foreign elements, even if only in whole ligands, so a solid may be favoured within a window too. Of several, the one that gains most for each of its atoms is named, though another may be more stable. All four functionals put every checked deposition from a halide, a carbonyl or RuO4 too far uphill, by about half of its enthalpy's mean size, so a lack of growth, or etching, may be false even where they agree.", "doubt": "The precursor's carbon has no sink in the model's main runs, so any that stays shuts the face, and limits the growth by assumption. A lack of deposition by the precursor alone, or a window's upper end, is therefore no sign that it's stable. In the other limit, if its carbon can also become graphite with no barrier, which may be too easy, the precursor alone first goes on depositing at 325 °C in rev-vdW-DF2. Only bare C atoms and chains become graphite, so any other fragments can jam the face, and delay that by over 100 K.", "rev-vdW-DF2": {"outcomes": {"50 to 250 °C": "no growth of CoSi, with solid SiO2 favoured", "275 to 650 °C": "no growth of CoSi, with solid SiC favoured"}, "°C": [100, 150, 200, 250, 300, 350, 400], "Co in a cycle": [0, 0, 0, 0, 0, 0, 0], "Si in a cycle": [0, 0, 0, 0, 0, 0, 0], "Co from the precursor alone, with no sink for its carbon": [0, 0, 0, 0, 0, 0, 0.0052], "Co from the precursor alone, if its residues can form solids, and its carbon graphite, with no barrier": [0, 0, 0, 0, 0.067, 0.39, 1.7], "C left in broken ligands by its first dose": [12, 11, 10, 9.9, 10, 8.9, 9.2], "at_400_°C_where_the_cycles_give_no_growth": {"left_on_each_nm2": {"Si*": 16, "C2*": 5.2}, "most_limiting_step": "The face is still slowly filling with C, of which the doses remove less than they bring."}}, "r²SCAN+rVV10": {"outcomes": {"50 to 350 °C": "no growth of CoSi, with solid SiO2 favoured", "375 to 650 °C": "no growth of CoSi, with solid SiC favoured"}, "°C": [100, 150, 200, 250, 300, 350, 400], "Co in a cycle": [0, 0, 0, 0, 0, 0, 0], "Si in a cycle": [0, 0, 0, 0, 0, 0, 0], "Co from the precursor alone, with no sink for its carbon": [0, 0, 0, 0, 0, 0, 0], "Co from the precursor alone, if its residues can form solids, and its carbon graphite, with no barrier": [0, 0, 0, 0, 0, 0.032, 0.021], "still_changing_in_the_last_cycle": "325 °C", "C left in broken ligands by its first dose": [12, 13, 13, 12, 10, 8.6], "at_400_°C_where_the_cycles_give_no_growth": {"left_on_each_nm2": {"Si*": 16, "C2*": 5.4, "O*": 0.78}, "most_limiting_step": "None was confirmed. Making C2* → 2 C* ten times faster both ways raises the growth a few cycles later from 0.00034 to 0.00073, the most of 2 tried that pile up no residue, but that gain fades. Over the last 20 of 200 more cycles the mean growth is 0.0002 with that haste, and 0.00028 without. No other step was followed so long."}}, "optB88-vdW": {"outcomes": {"50 to 325 °C": "no growth of CoSi, with solid SiO2 favoured", "350 to 650 °C": "no growth of CoSi, with solid SiC favoured"}, "°C": [100, 150, 200, 250, 300, 350, 400], "Co in a cycle": [0, 0, 0, 0, 0, 0, 0], "Si in a cycle": [0, 0, 0, 0, 0, 0.0067, 0.008], "Co from the precursor alone, with no sink for its carbon": [0.0091, 0, 0, 0, 0, 0, 0.023], "Co from the precursor alone, if its residues can form solids, and its carbon graphite, with no barrier": [0.0091, 0, 0, 0, 0.03, 0.011, 0], "C left in broken ligands by its first dose": [13, 13, 14, 13, 11, 8.6, 8.5], "at_400_°C_where_the_cycles_give_no_growth": {"left_on_each_nm2": {"Si*": 16, "C2*": 5.2}, "most_limiting_step": "C2H2* → C2H2(g), in the dose and purge of Co(acac)3. Its barrier on the bare face is 1.93 eV. Made ten times faster both ways, it raises the growth a few cycles later from 0.004 to 0.44, the most of 30 tried that pile up no residue. Over the last 20 of 200 more cycles the mean growth is 0.37 with that haste, and 0.004 without."}}, "RPBE": {"outcomes": {"50 to 650 °C": "no growth of CoSi"}, "°C": [100, 150, 200, 250, 300, 350, 400], "Co in a cycle": [0, 0, 0, 0, 0, 0, 0], "Si in a cycle": [0, 0, 0, 0, 0, 0, 0], "Co from the precursor alone, with no sink for its carbon": [0, 0, 0, 0, 0, 0, 0], "Co from the precursor alone, if its residues can form solids, and its carbon graphite, with no barrier": [0, 0, 0, 0, 0, 0, 0], "C left in broken ligands by its first dose": [0, 0, 0, 0, 0, 0, 0], "at_400_°C_where_the_cycles_give_no_growth": {"left_on_each_nm2": {"Si*": 15}}}, "rev-vdW-DF2, if every adsorbate crowds every other": {"50 to 75 °C": "no growth of CoSi, with solid SiO2 favoured", "100 to 650 °C": "no growth of CoSi"}, "rev-vdW-DF2, if a metal atom can join or leave the film with one halogen, as at a kink": {"50 to 250 °C": "no growth of CoSi, with solid SiO2 favoured", "275 to 650 °C": "no growth of CoSi, with solid SiC favoured"}}, "one_simulated_cycle": {"about": "Cycle 100 of rev-vdW-DF2's simulation at 400 °C, on each nm². Only the largest amounts are given.", "doses": [{"dose": "Co(acac)3", "gases_given_off_less_taken_up": {}, "left_after_its_purge": {"Si*": 16, "C2*": 5.2}, "change_in_solids": {}}, {"dose": "SiH3Cl", "gases_given_off_less_taken_up": {}, "left_after_its_purge": {"Si*": 16, "C2*": 5.2}, "change_in_solids": {}}]}, "simulated_window_up_to_400_°C": {"rev-vdW-DF2": "none", "r²SCAN+rVV10": "none", "optB88-vdW": "none", "RPBE": "none", "agreement": "No functional has one.", "rev-vdW-DF2, if every adsorbate crowds every other": "none", "rev-vdW-DF2, if a metal atom can join or leave the film with one halogen, as at a kink": "none"}}